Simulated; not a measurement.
{"material": "A free film of rutile (P4₂/mnm) TiO2 with (001) faces, 10 layers of cations thick, at +2% biaxial strain, bare", "series": ["A free film of rutile (P4₂/mnm) TiO2 with (001) faces, 10 layers of cations thick, bare. What changes is the strain."], "method": "Plane-wave PAW DFT in VASP 6.6.1, with static nuclei and a 600 eV cutoff, on a neutral periodic film of Ti10O20 with 14 Å of vacuum and a dipole correction. It was cut from the crystal's r²SCAN+rVV10 structure (indexed on a cell of 4.584, 4.584 and 2.951 Å at 90.0°, 90.0° and 90.0°), with a face of 4.676 × 4.676 Å at 90.0°. Energies are on a 2×2 k-mesh that is shifted off Γ. Levels are on a 4×4 one with Γ, which can miss a band's edge, and so are HSE06's energies, as differences from r²SCAN+rVV10's. One-shot HSE06 is HSE06's energy and levels on r²SCAN+rVV10's orbitals, without self-consistency. There is no vibrational energy, substrate or electrode. The learned potential PET-MAD, with an electrostatic term of ours, relaxed 165 arrangements of a face on 1 cut between the layers of cations, with the inside held, and then 17 whole films. With its steps, r²SCAN+rVV10 relaxed 1 structure. No larger cell was searched, and no other phase unless the film fell into it. Every atom was free, with no symmetry. The other functionals' values are single points on that structure and on its crystal's. By our own marks, a film keeps its phase if at most a twentieth of its middle layers' bonds break, as few are new, and as vectors they lie within 0.35 Å of the crystal's on average. A bond that moves by over 1.2 Å counts as broken.", "known_errors": ["r²SCAN+rVV10's bare surface energies, as means over Wulff shapes, against 17 measured on oxides, nearly all by calorimetry on powders: 28% off on average (our mark is 25%), and 7 are too large in size; the changes between them are 79% off (mark 50%), and 37 of 49 go the right way. This missed our marks. The measurements disagree too: monoclinic ZrO2 has 3.45 J/m² by its heat of solution (Radha et al., 2009), and 1.93 by that of adsorbing water (Drazin and Castro, 2015).", "r²SCAN+rVV10's shifts of the outer atoms, against 18 from diffraction on TiO2, Al2O3, MgO and ZnO: 64% off on average (our mark is 40%), and 12 are too large in size; 16 of 18 have the right sign. This missed our marks.", "The crystals' ionisation energies in HSE06, one-shot or self-consistent, against 9 from photoemission on oxides and GaN: 7% off on average (our mark is 10%), and 3 are too large in size; the changes between them are 71% off (mark 50%), and 24 of 27 go the right way. This missed our marks.", "A search with twice the effort, from another seed, found a lower form, by over 0.02 J/m², in 0 of 40 bare films that keep their phase. The largest gain was 0.00 J/m², or 0% of their mean surface energy.", "The records give the forms so found, but a film with no such start may have missed as much.", "In PBEsol, Quantum ESPRESSO's energies for each area differ from VASP's by 1.1% on average, in 82 of our bare films.", "On average over the 83 of our bare TiO2 films that had both, one-shot HSE06 differs from self-consistent HSE06 by 1.2% in the energy for each area, -0.04 eV (-0.4%) in the ionisation energy and +0.40 eV (+10.1%) in the gap.", "All these functionals put the anatase, brookite and α-PbO₂-type crystals under rutile, but calorimetry has the first two 27 and 7 meV per cation over it (Ranade et al., 2002), so comparisons of TiO2's phases are biased against rutile."], "thickness_at_the_crystal's_density_nm": 1.46, "r²SCAN+rVV10_phase": "Of the 36 bonds that its middle has as cut, it has broken 0, and it has made 0 new. As vectors they lie 0.22 Å from the crystal's. The coordination there is 5.3. So it keeps its phase.", "energies": {"about": "The film's energy over that of its crystal under the same strain, for the area of its two faces, so it's their mean.", "surface_energy_J_per_m2": {"r²SCAN+rVV10": 1.636, "r²SCAN": 1.41, "PBEsol": 1.295, "LDA": 1.556, "one-shot HSE06": 1.28, "spread_as_percent_of_the_main_value": 22}, "the_compound's_usual_phase": "rutile (P4₂/mnm)", "the_film's_energy_over_that_phase's_crystal_meV_per_cation": {"r²SCAN+rVV10": 475.8, "r²SCAN": 405.7, "PBEsol": 376.0, "LDA": 473.8, "one-shot HSE06": 380.6}, "its_own_crystal's_part_of_that_meV_per_cation": {"r²SCAN+rVV10": 29.4, "r²SCAN": 20.9, "PBEsol": 22.6, "LDA": 49.3, "one-shot HSE06": 31.1}}, "r²SCAN+rVV10_stress": {"about": "The film's stress beyond its crystal's, as the mean of its two faces. It's positive where a face would shrink, and x is along the cell's first axis.", "surface_stress_N_per_m": {"xx": 0.44, "yy": 0.43, "xy": 0.01}, "the_crystal's_own_GPa": {"xx": 7.26, "yy": 7.26, "xy": 0.17}}, "levels_eV": {"the_top's_vacuum_over_the_bottom's": {"r²SCAN+rVV10": -0.03, "r²SCAN": -0.03, "PBEsol": -0.03, "LDA": -0.03}, "about_the_edges": "Against the vacuum beside each face. The film's own edges are its last filled and first empty levels, wherever in the film they lie. The crystal's edges are those of the bulk, placed by the mean potential at the middle layers' cations, so they leave out surface states and confinement.", "the_film's_own_edges": {"r²SCAN+rVV10": {"top": {"ionisation_energy": 6.22, "electron_affinity": 3.61}, "bottom": {"ionisation_energy": 6.27, "electron_affinity": 3.65}, "gap": 2.62}, "one-shot HSE06": {"top": {"ionisation_energy": 6.9, "electron_affinity": 2.77}, "bottom": {"ionisation_energy": 6.95, "electron_affinity": 2.81}, "gap": 4.13}}, "the_crystal's_edges": {"r²SCAN+rVV10": {"top": {"ionisation_energy": 5.9, "electron_affinity": 3.66}, "bottom": {"ionisation_energy": 5.94, "electron_affinity": 3.7}, "gap": 2.24}, "one-shot HSE06": {"top": {"ionisation_energy": 6.56, "electron_affinity": 2.76}, "bottom": {"ionisation_energy": 6.6, "electron_affinity": 2.8}, "gap": 3.8}}}, "r²SCAN+rVV10_structure": {"about": "Coordinations are Hoppe's effective ones, with their weighted bond lengths. An anion's charge is Bader's, with its hydrogens'. A face's anions are those down to 1.2 Å under its outer layer of cations.", "space_group_within_0.05_A": "P-42_1m", "its_cut_leaves_two_like_faces": true, "the_crystal": {"coordination": 5.9, "bond_A": 1.966, "bader_charge_e": 2.36, "anions": ["4 O on 3 cations at 1.97 Å, -1.18 e"]}, "layers_of_cations_from_the_top": {"coordination": [3.8, 4.8, 5.1, 5.2, 5.3, 5.3, 5.3, 5.1, 4.8, 3.8], "bond_A": [1.825, 1.936, 1.927, 1.942, 1.942, 1.942, 1.942, 1.927, 1.938, 1.825], "bader_charge_e": [2.22, 2.32, 2.31, 2.33, 2.33, 2.33, 2.33, 2.31, 2.32, 2.22]}, "spacings_between_them_A": [0.805, 2.039, 1.032, 1.874, 1.09, 1.873, 1.032, 2.039, 0.805], "their_changes_from_the_crystal's_percent": [-44.8, 39.9, -29.2, 28.5, -25.3, 28.5, -29.2, 39.8, -44.8], "each_face's_anions_and_any_foreign_ones_inside": {"top": ["2 O on 2 cations at 1.87 Å, -1.14 e", "2 O on 3 cations at 1.97 Å, -1.13 e"], "bottom": ["2 O on 2 cations at 1.87 Å, -1.13 e", "2 O on 3 cations at 1.97 Å, -1.13 e"]}, "cell_A": [[4.676, 0.0, 0.0], [0.0, 4.676, 0.0], [0.0, 0.0, 27.3]], "fractional_positions": {"O": "0.7767 0.2129 0.7433; 0.2074 0.7824 0.7433; 0.6923 0.6980 0.6876; 0.2916 0.2975 0.6876; 0.7935 0.1961 0.6356; 0.1898 0.8002 0.6356; 0.2946 0.3011 0.5802; 0.6889 0.6949 0.5802; 0.7951 0.1940 0.5275; 0.1891 0.8006 0.5274; 0.6888 0.6941 0.4726; 0.2949 0.3008 0.4726; 0.1887 0.8009 0.4199; 0.7943 0.1947 0.4199; 0.2935 0.3000 0.3645; 0.6896 0.6957 0.3645; 0.7913 0.1979 0.3125; 0.1920 0.7974 0.3125; 0.2763 0.2825 0.2567; 0.7067 0.7127 0.2567", "Ti": "0.4923 0.4974 0.7306; 0.9922 0.9975 0.7012; 0.4900 0.4999 0.6265; 0.9902 0.9995 0.5886; 0.4923 0.4969 0.5200; 0.9929 0.9965 0.4801; 0.4917 0.4980 0.4115; 0.9912 0.9984 0.3736; 0.4916 0.4977 0.2990; 0.9917 0.9975 0.2695"}}, "run_times": ["a crystal's r²SCAN+rVV10 relaxation in VASP, with steps from PET-MAD, 3 runs (6 atoms): 218 to 370 s each on 8 vCPUs (AMD EPYC, Intel Xeon).", "a search of the faces with the learned potential PET-MAD, 2 runs (30 atoms): 120 to 136 s each on 16 vCPUs (AMD EPYC).", "a film's r²SCAN+rVV10 relaxation in VASP, with steps from PET-MAD (30 atoms): 1,182 s on 16 vCPUs (Intel Xeon).", "a film's single points in VASP, in r²SCAN+rVV10, r²SCAN, PBEsol and the LDA, with Bader's charges by critic2 (30 atoms): 561 s on 16 vCPUs (AMD EPYC).", "a film's one-shot HSE06 single point in VASP, after one in r²SCAN+rVV10 (30 atoms): 857 s on 16 vCPUs (AMD EPYC).", "a crystal's single points in VASP, in r²SCAN+rVV10, r²SCAN, PBEsol and the LDA, with Bader's charges by critic2, 3 runs (6 atoms): 95 to 170 s each on 8 vCPUs (AMD EPYC).", "a crystal's one-shot HSE06 single point in VASP, after one in r²SCAN+rVV10, 2 runs (6 atoms): 187 to 351 s each on 8 vCPUs (AMD EPYC, Intel Xeon).", "a crystal's r²SCAN+rVV10 relaxation in VASP, with steps from PET-MAD, 2 runs (12 to 24 atoms): 394 to 976 s each on 16 vCPUs (AMD EPYC, Intel Xeon)."]}